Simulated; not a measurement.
{"property": "how strain changes a hop's barrier", "host": "zinc-blende BAs", "formula": "BAs", "defect": "an interstitial Cl", "symbol": "Cl_i", "method": "Plane-wave PAW DFT, in a supercell of 256 sites with one k-point away from Γ, Gaussian smearing of 0.01 eV and no symmetry, at 0 K and without vibrations, dispersion or spin–orbit coupling. The starts are the lowest form and the highest saddle of the lowest path for long-range travel that a search with elastic bands had found in r²SCAN, without strain and with an older build. r²SCAN relaxed the atoms to 0.005 eV/Å without strain, and to 0.01 at each strain of the series. The saddle, to twice those forces, came from a minimum-mode search that tested its curvature and order once but not its ends, and was mostly followed by relaxations across that mode and our own Newton steps along it. HSE06 and PBEsol each moved the atoms again, without strain. Each method has its own lattice and elastic constants, and its cutoff's middle is 450 eV in r²SCAN, 390 eV in HSE06 and 390 eV in PBEsol. Each relaxed cell was searched for lower electronic states. A strained one starts from the unstrained structure and magnetic order, so another form may come lower under strain. Dipoles come from the stress less the perfect supercell's, averaged over the defect's own symmetry. Charged formation energies have Kumagai and Oba's correction, with r²SCAN's static permittivity and its slope in the strain. Their dipoles take the band edge's own slope, in place of the program's estimated offset. A barrier is a plain difference of energies.", "known_error": "This kind missed its check against measurements. The main methods missed five measured migration volumes, all small, by 93% of their mean size on average. Only one was in a host with a gap, germanium, where r²SCAN has the right sign but over twice the size. No saddle's anisotropy was checked. A migration volume can depend on the supercell's size, mostly in oxides and Ge. In r²SCAN a larger supercell changed 13 of 77 migration volumes by over 10% and 0.5 Å³, with a median of 19% among those. Ten of them were among the 32 in oxides, and two among the five in Ge.", "definitions": "Strain and stress are positive in tension. The conventional cell's a lies along x and its b in the plane of x and y, and tensors are listed as xx, yy, zz, yz, xz and xy. The elastic dipole is minus the formation energy's slope in the strain, with the atoms' chemical potentials fixed. The relaxation volume is that energy's slope in the pressure, where 1 Å³ is 6.24 meV/GPa. It's the crystal's change of volume at a fixed number of sites. An atom's listed neighbours are only its nearest, and may leave out bonds that are over about a tenth longer. A charged defect's values depend on where its electrons go, and have the Fermi level tied to the valence band's top unless they name the conduction band. Where a strain splits either edge, dipoles and slopes take its mean. The barrier is the saddle's energy over the lowest form's, which needn't lie beside it, and leaves out the defect's formation. The migration dipole is the saddle's less the mean over the lowest form's orientations, and a positive migration volume means that pressure raises the barrier. Under biaxial strain the crystal is a film on the named plane with a free face, and under uniaxial stress a bar along the named direction with free sides, both by linear elasticity. Slopes are for the printed orientation under each equivalent plane or direction. The series takes at each sign the one that lowers the energy most, as if the defect could turn, and does so for the form and the saddle separately, so it gives the easiest copy of this hop, which needn't be enough for long-range travel. The barrier's slopes hold only while a strain splits the lowest form's orientations by less than kT.", "notes": ["This charge needn't be the stable one at a given Fermi level."], "host_crystal": {"space_group": "F-43m", "a_b_c_Å": {"r²SCAN": [4.785, 4.785, 4.785], "HSE06": [4.771, 4.771, 4.771], "PBEsol": [4.768, 4.768, 4.768]}, "volume_per_atom_Å3": {"r²SCAN": 13.69, "HSE06": 13.58, "PBEsol": 13.55}, "bulk_modulus_GPa": {"r²SCAN": 140, "HSE06": 146, "PBEsol": 140}, "elastic_constants_in_r²SCAN_GPa": {"C11": 289, "C12": 66, "C44": 157}, "band_gap_eV": {"r²SCAN": 1.38, "HSE06": 1.82, "PBEsol": 1.08}, "gap_under_pressure_meV_per_GPa": {"r²SCAN": -7.0, "HSE06": -6.7, "PBEsol": -7.1}}, "lowest_form": {"charge": -1, "net_spin_μB": 0, "structure_in_r²SCAN": {"point_group_within_0.04_Å": "m", "in_words": "One Cl lies between the sites, with 1 B at 1.75 Å and 1 As at 2.33 Å. One As lies between the sites, with 3 B at 2.04 to 2.12 Å and 1 Cl at 2.33 Å. One B has 1 Cl at 1.75 Å and 3 As at 2.03 to 2.04 Å, and lies 0.67 Å from a site of B, which in the perfect crystal has 4 neighbours at a mean 2.07 Å. A site of As, which in the perfect crystal has 4 neighbours at a mean 2.07 Å, is empty, with 3 B at 2.21 to 2.25 Å and 1 B at 2.74 Å from its middle.", "nearest_atoms_Å": ["As 1.00 -1.00 -1.21", "B -1.25 1.25 1.13", "Cl -0.08 0.08 0.56", "As -2.15 2.15 -0.44", "B 1.64 0.85 -1.82", "B -0.85 -1.64 -1.82", "As -2.26 -0.24 2.09", "As 0.24 2.26 2.09", "B 1.70 -1.70 0.66"]}, "Bader_charges_and_volumes_in_r²SCAN": "Cl -0.82 e and 17.8 Å³; As -0.05 e and 15.8 Å³; B +0.61 e and 7.0 Å³; the perfect host's As -0.21 e and 18.7 Å³; the perfect host's B +0.21 e and 8.7 Å³", "elastic_dipole_eV": {"r²SCAN": [19.9, 19.9, 23.5, 12.8, -12.8, -11.4], "HSE06": [19.9, 19.9, 23.5, 12.9, -12.9, -11.3], "PBEsol": [18.2, 18.2, 22.0, 10.8, -10.8, -9.7]}, "relaxation_volume_Å3": {"r²SCAN": 24.0, "HSE06": 23.3, "PBEsol": 22.2}, "relaxation_volume_with_the_Fermi_level_at_the_conduction_band_Å3": {"r²SCAN": 25.2, "HSE06": 24.3, "PBEsol": 23.4}}, "saddle": {"charge": -1, "net_spin_μB": 0, "structure_in_r²SCAN": {"point_group_within_0.04_Å": "mm2", "in_words": "One Cl lies between the sites, with 1 As at 2.07 Å and 2 B at 2.07 Å. One As has 2 B at 1.96 Å and 1 Cl at 2.07 Å, and lies 0.83 Å from a site of As, which in the perfect crystal has 4 neighbours at a mean 2.07 Å. The host's other largest moves are B by 0.47 Å and B by 0.47 Å.", "nearest_atoms_Å": ["As 1.03 0.00 0.00", "Cl -1.03 0.00 0.00", "B 1.63 1.32 -1.32", "B 1.63 -1.32 1.32", "B -1.28 -1.46 -1.46", "B -1.28 1.46 1.46"]}, "Bader_charges_and_volumes_in_r²SCAN": "Cl -0.59 e and 16.0 Å³; As -0.22 e and 18.4 Å³", "elastic_dipole_eV": {"r²SCAN": [26.5, 16.9, 16.9, 8.8, 0.0, 0.0], "HSE06": [26.3, 16.8, 16.8, 8.5, 0.0, 0.0], "PBEsol": [24.4, 15.8, 15.8, 8.2, 0.0, 0.0]}, "relaxation_volume_Å3": {"r²SCAN": 22.9, "HSE06": 22.0, "PBEsol": 21.3}, "relaxation_volume_with_the_Fermi_level_at_the_conduction_band_Å3": {"r²SCAN": 24.0, "HSE06": 23.0, "PBEsol": 22.5}}, "hop": {"largest_moves_between_its_ends": "As by (0.0, -1.4, -1.4) Å and Cl by (0.0, 0.8, 0.8) Å", "migration_dipole_eV": {"r²SCAN": [5.4, -4.2, -4.2, 8.8, 0.0, 0.0], "HSE06": [5.2, -4.4, -4.4, 8.5, 0.0, 0.0], "PBEsol": [4.9, -3.7, -3.7, 8.2, 0.0, 0.0]}, "migration_volume_Å3": {"r²SCAN": -1.1, "HSE06": -1.3, "PBEsol": -0.9}, "slopes_of_the_barrier": {"meV_per_%_of_biaxial_strain": {"(0 0 1), (0 1 0)": {"r²SCAN": -31, "HSE06": -29, "PBEsol": -32}, "(1 0 0)": {"r²SCAN": 108, "HSE06": 112, "PBEsol": 99}}, "meV_per_%_of_strain_under_uniaxial_stress": {"[1 1 0], [1 -1 0], [1 0 -1], [1 0 1]": {"r²SCAN": -15, "HSE06": -14, "PBEsol": -15}, "[0 1 1]": {"r²SCAN": -36, "HSE06": -32, "PBEsol": -35}, "[0 1 -1]": {"r²SCAN": 143, "HSE06": 142, "PBEsol": 132}}}, "classical_rates_with_an_assumed_prefactor_of_1e13_per_s": {"at_400_°C": {"log10_of_hops_per_s": {"r²SCAN": 1.2, "HSE06": 0.3, "PBEsol": 2.1}, "factor_at_1_GPa_of_pressure": {"r²SCAN": 1.1, "HSE06": 1.1, "PBEsol": 1.1}, "range_of_the_methods_in_decades": 1.9}}}, "agreement_of_the_methods": "Each of the defect's volumes and slopes has 3 methods. Of the 10 that aren't close to zero, they agree on every sign, and their range is a median 7% of the largest size.", "series_in_r²SCAN": {"hydrostatic_pressure": {"volume_change_%": [-1.5, 0.0, 1.5], "pressure_GPa": [2.18, 0.0, -2.04], "lowest_form": {"mean_distance_from_Cl_to_its_1_nearest_B_Å": [1.744, 1.746, 1.748]}, "saddle": {"mean_distance_from_Cl_to_its_1_nearest_As_Å": [2.061, 2.067, 2.072]}, "barrier_eV": [1.567, 1.582, 1.597]}, "biaxial_strain_on_(0 0 1)_unless_another_is_named": {"strain_%": [-2.0, -1.0, 0.0, 1.0, 2.0], "stress_GPa": [-7.02, -3.38, 0.0, 3.12, 6.01], "volume_change_per_unit_strain": 1.54, "lowest_form": {"plane": ["(0 0 1)", "(0 0 1)", null, "(0 1 0)", "(0 1 0)"], "mean_distance_from_Cl_to_its_1_nearest_B_Å": [1.742, 1.744, 1.746, 1.749, 1.752]}, "saddle": {"plane": ["(1 0 0)", "(1 0 0)", null, "(0 0 1)", "(0 0 1)"], "mean_distance_from_Cl_to_its_1_nearest_As_Å": [2.067, 2.066, 2.067, 2.075, 2.084]}, "barrier_eV": [1.437, 1.509, 1.582, 1.572, 1.569]}, "uniaxial_stress_along_[1 1 0]_unless_another_is_named": {"strain_%": [-1.0, 0.0, 1.0], "stress_GPa": [-3.29, 0.0, 3.1], "volume_change_per_unit_strain": 0.76, "lowest_form": {"direction": ["[1 1 0]", null, "[1 0 -1]"], "mean_distance_from_Cl_to_its_1_nearest_B_Å": [1.747, 1.746, 1.745]}, "saddle": {"direction": ["[0 1 -1]", null, "[0 1 1]"], "mean_distance_from_Cl_to_its_1_nearest_As_Å": [2.064, 2.067, 2.065]}, "barrier_eV": [1.575, 1.582, 1.684]}}, "run_times": ["r²SCAN relaxation and search for lower states of the perfect supercell, in the DFT code (256 atoms): 276 s on 16 vCPUs (AMD EPYC).", "r²SCAN relaxation and search for lower states, in the DFT code (257 atoms): 401 s on 16 vCPUs (Intel Xeon 6975P-C).", "r²SCAN relaxations and searches for lower states under strain of the perfect supercell, in the DFT code, 8 runs (256 atoms): 385 to 2,230 s each on 16 vCPUs (AMD EPYC, Intel Xeon).", "r²SCAN relaxations and searches for lower states under strain, in the DFT code (257 atoms): 2,789 s on 16 vCPUs (AMD EPYC 9755).", "r²SCAN saddle search and search for lower states, in the DFT code (257 atoms): 2,565 s on 16 vCPUs (Intel Xeon Platinum 8488C).", "r²SCAN saddle searches and searches for lower states under strain, in the DFT code (257 atoms): 3,925 s on 16 vCPUs (AMD EPYC 9755).", "HSE06 relaxation and search for lower states of the perfect supercell, in the DFT code (256 atoms): 41 s on one H200.", "HSE06 relaxation and search for lower states, in the DFT code (257 atoms): 52 s on one H100.", "HSE06 saddle search and search for lower states, in the DFT code (257 atoms): 48 s on one H100.", "PBEsol relaxation and search for lower states of the perfect supercell, in the DFT code (256 atoms): 328 s on 16 vCPUs (AMD EPYC 9755).", "PBEsol relaxation and search for lower states, in the DFT code (257 atoms): 204 s on 16 vCPUs (Intel Xeon 6975P-C).", "PBEsol saddle search and search for lower states, in the DFT code (257 atoms): 252 s on 16 vCPUs (AMD EPYC 9755)."]}